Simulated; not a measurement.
{"formula": "K3VF6", "space_group": "C2/m", "property": "surface energy and band edges", "of": {"face": "(1 1 0)", "termination": "half a plane of K, with F at 1.08 Å beneath it as cut"}, "method": {"name": "r²SCAN+U (U = 1 eV on V) on a slab", "program": "dft"}, "notes": ["The cut leaves half of one plane on each side, and a face that ends in a whole plane can have very different values.", "The cut breaks 27.1 K–F (2.53 to 3.33 Å) bonds per nm², for the two new faces together.", "The slab is bare and stoichiometric. A learned potential (PET-OMat) chose its cut and starting positions, from which r²SCAN+U relaxed it, with its middle held.", "The remaining notes are on the crystal's structure and ground state.", "In our tests on five chlorides and bromides, the gap in r²SCAN with a U was up to 1.5 eV too narrow. We have tested no fluoride, whose gap may be several eV too narrow.", "r²SCAN+U can choose the wrong magnetic order, or give one to a crystal that really has none.", "With a U, an order of the d orbitals can distort a crystal far more than it really does."], "caution": "Some of these results are doubtful; see the notes after them.", "values": {"surface_energy_J_per_m2": null, "ionisation_energy_eV": null, "electron_affinity_eV": null}, "structure": {"cell": {"a": 10.429, "b": 6.074, "c": 6.266, "beta": 123.52}, "sites": [["K", "2a", 0, 0, 0], ["K", "4i", 0.241, 0, 0.7279], ["V", "2d", 0, 0.5, 0.5], ["F", "4i", 0.2918, 0, 0.1943], ["F", "8j", 0.0577, 0.2744, 0.347]], "relaxed_in": "r²SCAN+U (U = 1 eV on V)", "starting_structure": "a calculated one from the Materials Cloud three-dimensional crystals database, as copied in the data set Massive Atomic Diversity", "slab": {"atoms": 60, "thickness_A": 14.9, "surface_cell": {"a": 6.27, "b": 10.62, "gamma": 92.7}}}, "ground_state": {"method": "r²SCAN+U", "program": "dft", "energy_above_hull_meV_per_atom": 5, "magnetic_order": "ferromagnetic", "kind_of_order_is_decided_in_this_method": false}, "notes_on_the_results": {"notes": ["More than 3.5 Å below the face, neighbouring atoms move 0.6 Å against each other as the slab relaxes, so it may no longer be a piece of this crystal. So its figures are unreliable, and none is given as a value.", "In the slab, the orbitals that have a U started from the crystal's own filling. The free atoms were slightly shaken. Some or all of the outer V ions ended in another filling than the crystal's. The outer ions' other fillings weren't searched, and one may lie lower.", "The remaining notes are on the crystal's structure and ground state.", "The crystal's relaxation moved far from the starting structure.", "The crystal's relaxation began in space group Fm-3m with 10 atoms in the primitive cell, and didn't keep that symmetry.", "The crystal lies 5 meV per atom above another structure of this formula, one built by analogy in space group P2_1/c.", "The magnetic order is undecided, since the lowest states are too close to rank with confidence."], "on_the_method": {"known_error": "None applies, since it gives no value."}}, "run_times": {"this_property": ["The learned potential PET-OMat, first guess at the structure, which DFT may not use (10 atoms): 14 s on 4 vCPUs (Intel Xeon).", "The learned potential PET-OMat, screening and relaxations of candidate slabs, 3 runs (at most 96 atoms): from 2.2 min (1 face) to 9.0 min (13 faces) on 16 vCPUs (AMD EPYC), summing to 15 min.", "r²SCAN+U relaxation in a fixed cell, 7 runs (spin-polarised): from 41 s (20 atoms, 40 k-points, 6 steps) to 6.3 min (60 atoms, 6 k-points, cell with vacuum, 10 steps) on 16 vCPUs (AMD EPYC), summing to 22 min.", "r²SCAN+U single point, 7 runs (spin-polarised): from 7 s (20 atoms, 40 k-points) to 63 s (60 atoms, 8 k-points, cell with vacuum) on 16 vCPUs (AMD EPYC), summing to 4.0 min.", "r²SCAN+U single point with band energies (60 atoms, 8 k-points, bands at 17 k-points, spin-polarised, cell with vacuum): 2.0 min on 16 vCPUs (AMD EPYC).", "r²SCAN+U single point with band energies (10 atoms, 48 k-points, bands at 1 k-point, spin-polarised): 12 s on 4 vCPUs (AMD EPYC).", "HSE06 single point with band energies (10 atoms, 48 k-points, bands at 3 k-points, spin-polarised): 32 s on 16 vCPUs (AMD EPYC).", "Together these used 12 vCPU-hours.", "These runs were for 3 cuts of its faces together."]}}